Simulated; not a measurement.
{"formula": "Pd2Pt3Ge2", "space_group": "C2/m", "property": "orbital make-up of the electronic states", "method": {"name": "r²SCAN, with Löwdin's projections of the states", "program": "our DFT code", "known_error": "In our tests on 61 crystals, our DFT code and VASP agreed within 0.05 eV on a centre and 1 point on a share nine times in ten, but another choice of orbitals often changes a share by 10 to 60% of itself, and typically moves a centre by 0.1 eV, or by 0.3 for an early metal's d and 0.7 for a metal's p."}, "notes": ["Our DFT code projects the states on free atoms' orbitals, made orthogonal by Löwdin's method, and our own script averages over energy, so counts and shares are approximate.", "A shell's centre is the mean energy of the middle 80% of its filled states, over all its element's atoms, and its marks are the means around their 10% and 90% points. Its count includes its share of the bonds, so a formally empty shell has one too.", "Energies are from the Fermi level, and states are counted down to −12 eV, or −17 for Ge 4s and Ge 4p. A shell may have gaps between its marks, so its centre is a mean and needn't be a level. Weight in a distant band can pull a mark far out, and the centre too.", "Densities of states are of both spins, and are converged to about 5%, except beside narrow peaks and in dips. Those at the Fermi level are averaged over about 0.1 eV, so beside a steep edge they take in its tail.", "The rest of the states lies in shells that aren't named, such as most elements' outer s, or in no orbital, as between the atoms. Most metals' empty p shells aren't projected on, so their neighbours' counts and shares take in part of that weight.", "These states are calculated without spin–orbit coupling, which would split Pt 5d."], "structure": {"cell": {"a": 8.905, "b": 3.766, "c": 6.889, "beta": 109.56}, "sites": [["Pd", "4i", 0.3589, 0, 0.207], ["Pt", "2a", 0, 0, 0], ["Pt", "4i", 0.1211, 0, 0.432], ["Ge", "4i", 0.3302, 0, 0.7832]], "relaxed_in": "r²SCAN", "starting_structure": "a calculated one from the Alexandria database"}, "values": {"filled_shells": {"Pd 4d": {"electrons_per_atom": 9.3, "centre_eV": -2.95, "lower_mark_eV": -5.2, "upper_mark_eV": -1.3}, "Pt 5d": {"electrons_per_atom": 9.0, "centre_eV": -3.5, "lower_mark_eV": -5.9, "upper_mark_eV": -1.1}, "Ge 4s": {"electrons_per_atom": 1.4, "centre_eV": -9.96, "lower_mark_eV": -11.5, "upper_mark_eV": -3.1}, "Ge 4p": {"electrons_per_atom": 2.7, "centre_eV": -4.94, "lower_mark_eV": -7.2, "upper_mark_eV": -1.2}}, "states_at_the_fermi_level_per_eV_per_atom": 0.36, "mean_states_per_eV_per_atom_in_ranges_from_the_fermi_level": {"−1.5 to 0 eV": 0.7, "−0.3 to 0 eV": 0.42, "0 to 0.3 eV": 0.34, "0 to 1.5 eV": 0.32}, "shares_at_the_fermi_level_percent": {"Pt 5d": 38, "Ge 4p": 22, "Pd 4d": 20, "Ge 4s": 7, "the rest": 13}, "states_at_the_fermi_level_per_eV_per_atom_of_its_element": {"Pd 4d": 0.25, "Pt 5d": 0.32, "Ge 4s": 0.084, "Ge 4p": 0.27}}, "ground_state": {"method": "r²SCAN", "program": "our DFT code", "energy_above_hull_meV_per_atom": 91, "magnetic_order": "none"}, "notes_on_the_results": {"notes": ["Within 1.5 eV of the Fermi level the density of states, per eV and atom and averaged over about 0.1 eV, is highest (1.03) at −1.10 eV. Within 1.5 eV of the Fermi level it is lowest (0.29) at +0.65 eV."]}, "run_times": {"this_property": ["Our DFT code, r²SCAN single point with density of states (7 atoms, 600 k-points, 3,610-point k-mesh for the density of states): 60 s on 16 vCPUs (Intel Xeon)."]}}